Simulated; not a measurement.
{"fragment": "SiHI2", "formula": "SiHI2", "face": "NiSi₂(111)", "about": "Part of a network of reactions for the thermal atomic layer deposition of NiSi2 on itself. The slab was cut from the crystal at rev-vdW-DF2's lattice (a = 5.437 Å), and is 10.9 Å thick, with its lowest 50% of atoms held and Si outermost. In rev-vdW-DF2 it had the lowest surface energy of 18 endings of 9 low-index faces that aren't polar, each in its smallest cell, at chemical potentials midway between those of the film's equilibria with its two neighbouring solids. In rev-vdW-DF2's tests of this slab with Cl, CO and an adatom, a finer k-mesh than the energies' moved an energy of adsorption by up to 0.02 eV (2.5%), a wider cell (where the site was the same) by 0.009 eV (1.1%), and more held layers by 0.01 eV (1.2%), where the percentages are of those energies' mean size.", "method": "Plane-wave PAW DFT. rev-vdW-DF2 made the structures and vibrations, from starts that learned potentials proposed, and r²SCAN+rVV10, optB88-vdW and RPBE are single points on those structures. optB88-vdW is close kin to rev-vdW-DF2, so their agreement shows little, and RPBE has no dispersion, so it binds large fragments too weakly. A star marks what is adsorbed. Each fragment is alone in its cell on a clean face, where a film that grows is crowded and rough. Energies are electronic, with no zero-point energy unless they say so. The slab is Ni36Si72, with its lowest 54 atoms held, in a cell of 1.15 nm² by 27.5 Å, with a dipole correction. Its k-mesh is 2×2 shifted for structures and 3×3 shifted for energies, which are extrapolated from a Gaussian smearing of 0.2 eV. Each energy had a search for lower electronic states. rev-vdW-DF2's also tested for a magnet, and the other methods have spin only where it found one. Free molecules and solids were relaxed in rev-vdW-DF2 too, in cells and meshes of their own, and each method has one cutoff for them and the slab. Atoms count as bonded within 1.22 times the sum of their covalent radii plus 0.1 Å, and hollows of different stacking aren't told apart. Wavenumbers are with the slab held still, so by the reduced mass the stretch of a bond to one of its atoms is too low, by up to about half where that atom is much the lighter.", "search": "The learned potential PET-MAD relaxed 112 starts, which were made by docking it at random sites. It then tried 64 changes to the lowest. Another learned potential relaxed 144 more starts. DFT relaxed 2 of the proposed structures.", "known_errors": ["Against 9 binding energies of H, O and small molecules on Ru, Rh and Ir, derived from measurements, the mean absolute error was 0.33 eV (29% of the mean size) in rev-vdW-DF2, 0.49 (43%) in r²SCAN+rVV10, 0.33 (29%) in optB88-vdW and 0.29 (25%) in RPBE. In rev-vdW-DF2, all of them were too strong. RPBE's error is mostly that of NH₃ and two alkanes, which it binds too weakly or not at all. In rev-vdW-DF2, 7 differences between them of over 0.2 eV (0.61 on average) were 25% off, and 100% had the right sign. So rev-vdW-DF2 missed our pass mark (0.2 eV and 25%, with differences under 50% off and 85% right in sign). Trends between faces are barely tested. No measured case had a halogen, a precursor or a large ligand, or was on Mo or a compound.", "A random 75 early fragments were searched again, about three times as hard and from another seed. In rev-vdW-DF2 that found a state over 0.1 eV lower (3% of a mean formation energy) in 6 of them, by at most 0.8 eV. The larger ones among them had had about 50 to 65 starts on PET-MAD, where later ones have 112."], "first_starts_that_became_something_else_on_PET-MAD": {"SiHI* + I*": 23, "SiH* + 2 I*": 1, "SiI* + H* + I*": 1}, "formation_energy_eV": {"reaction": "2 HI(g) + SiH4(g) → SiHI2* + 2.5 H2(g)", "rev-vdW-DF2": -2.48, "r²SCAN+rVV10": -2.6, "optB88-vdW": -2.58, "RPBE": -1.54, "range": "1.06 eV, 46% of their mean size (0.12 eV without RPBE)", "signs": "agree"}, "in_rev-vdW-DF2": {"bonded": "Si to 1 Si", "bonds_to_the_slab_Å": {"Si2–Si(s)": [2.34]}, "own_bonds_Å": {"I1–Si2": 2.48, "Si2–H3": 1.5, "Si2–I4": 2.48}, "bader_charge_e": -0.13, "bader_charges_e": {"I1": -0.46, "Si2": 1.41, "H3": -0.61, "I4": -0.47}, "work_function_eV": {"clean": 4.74, "with_it": 4.82}, "largest_move_of_a_slab_atom_Å": 0.04, "wavenumbers_cm-1": "13 17 21 51 54 90 243 343 347 630 652 2114", "structure_Å": "I1 0.00 0.00 3.23; Si2 2.02 1.11 2.31; H3 2.02 2.52 2.83; I4 4.04 0.00 3.23; Si(s) 2.03 1.01 -0.03"}, "run_times": ["a search for a fragment's poses with the learned potential PET-MAD (112 atoms): 665 s on 16 vCPUs (Intel Xeon).", "relaxations with a learned potential, and not DFT (112 atoms): 15 s on one shared H100.", "rev-vdW-DF2 relaxation of a slab, 3 runs (108 to 112 atoms): 33 to 152 s each on 16 vCPUs (AMD EPYC).", "rev-vdW-DF2 single point on a slab, with a search for lower electronic states, 3 runs (108 to 112 atoms): 26 to 307 s each on 16 vCPUs (AMD EPYC).", "r²SCAN+rVV10 single point on a slab, with a search for lower electronic states, 2 runs (108 to 112 atoms): 128 to 723 s each on 16 vCPUs (AMD EPYC, Intel Xeon).", "optB88-vdW single point on a slab, with a search for lower electronic states, 2 runs (108 to 112 atoms): 47 to 50 s each on 16 vCPUs (AMD EPYC).", "RPBE single point on a slab, with a search for lower electronic states, 2 runs (108 to 112 atoms): 45 to 56 s each on 16 vCPUs (AMD EPYC).", "rev-vdW-DF2 force constants of an adsorbate by finite differences in the DFT code (112 atoms): 359 s on 16 vCPUs (AMD EPYC)."]}